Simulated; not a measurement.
{"formula": "NiSe", "space_group": "R3m", "property": "magnetic ground state among collinear orders", "method": {"name": "r²SCAN", "program": "dft", "known_error": "On metals of V to Ni other than oxides and halides in our tests, it told rightly whether a magnet has a net moment or is an antiferromagnet in 82 of 96, made strong magnets' net moments 14% too large on average, and gave moments to 13 of 22 that have no magnetic order. Its competing phases and elements may have used one too. Put on one zero, their energies agreed within 0.13 meV per atom in nine of ten, but about one magnetic run in fifty ended in another state."}, "notes": ["The moments are spins alone, and a site's is that within a sphere whose radius is about 0.4 of its atom's shortest bond.", "A real form can lie above another if it is made at high pressure or temperature. DFT can also misrank two forms, as r²SCAN puts rutile above anatase, and hcp Co above bcc.", "Without a U, r²SCAN can turn an insulating sulfide or selenide with moments into a metal, as r²SCAN did GaV₄S₈ in our tests, though most such metals had no gap in HSE06 either."], "caution": "Some of these results are doubtful; see the notes after them.", "values": {"magnetic_order": "antiferromagnetic", "kind_of_order_is_decided_in_this_method": true, "net_moment_μB_per_formula_unit": 0.0, "site_moments_μB": {"Ni": [0.54, -0.54]}, "list_of_orders": [{"order": "the ground state's order (spins opposed in all of the Ni–Ni pairs at 3.32 Å and all at 3.92 Å)", "energy_meV_per_magnetic_atom": -2.8}, {"order": "spins opposed in all of the Ni–Ni pairs at 3.32 Å and 1/3 at 3.92 Å (0.4 μB on Ni)", "energy_meV_per_magnetic_atom": -0.9}, {"order": "no moments", "energy_meV_per_magnetic_atom": 0}]}, "structure": {"cell": {"a": 9.99, "c": 3.344}, "sites": [["Ni", "9b", 0.0849, 0.9151, 0], ["Se", "9b", 0.2204, 0.7796, 0.1456]], "relaxed_in": "r²SCAN", "starting_structure": "a calculated one from the Materials Project"}, "ground_state": {"method": "r²SCAN", "program": "dft", "energy_above_hull_meV_per_atom": 12}, "notes_on_the_results": {"notes": ["By their coarse meshes of k-points, the list's energies can be several meV off.", "The crystal lies 12 meV per atom above another structure of this formula, a measured one (COD 1538817) in space group P6_3/mmc.", "Spins are parallel out to 2.54 Å, and opposed in all of the Ni–Ni pairs at 3.34 Å and in all at 3.95 Å. The spins form alternating (001) layers, 1.1 Å apart. DFT often gives a metal weak moments that the real one lacks, so this one's may not be real.", "This is the lowest state found from eight collinear starts. The list's distances and energies, per Ni, are from rougher runs with fewer k-points, on the structure relaxed from parallel spins. With the two compared states relaxed and with the full k-points, this state lies 6.7 meV per Ni below the state without moments."]}}